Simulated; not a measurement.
{"formula": "C12H12O3S", "space_group": "P-1", "property": "relaxed structure and formation energy", "method": {"name": "r²SCAN+rVV10", "program": "dft", "known_error": "On molecular and organic crystals with hydrogen in our tests, none with a Hubbard U, it put 14 formation energies 0.1 eV per atom below their measured enthalpies, and made volumes 5% too small, on average. Its competing phases and elements may have used any of our builds. Put on one zero, their energies agreed within 0.13 meV per atom in nine of ten, but about one magnetic run in fifty ended in another state."}, "notes": ["The hull is built from a list of measured and predicted phases of these elements, in the same method. Most of those were relaxed by a learned potential and then loosely by DFT, which in a few left the potential's cell as it was.", "The formation energy leaves out zero-point energy, which matters with so much hydrogen.", "The cohesive energy is relative to free atoms, and not to free molecules.", "An organic compound can lie far above the hull and still keep, since its bonds change only over high barriers.", "The groups are judged by their atoms' distances, and leave out bonds to metals.", "A label such as C1 counts that element's sites, in the structure's order.", "The formation energy is relative to graphite, H₂ molecules, O₂ molecules and orthorhombic S₈.", "Our list of phases has no other structure of this formula, so none was compared.", "In a crystal of molecules, the gap in r²SCAN+rVV10 was typically 35 to 45% narrower than by G₀W₀ in our tests."], "values": {"formation_energy_eV_per_atom": -0.247, "energy_above_hull_meV_per_atom": 165, "cohesive_energy_eV_per_atom": 4.97, "band_gap_eV": 3.33, "gap_is_direct": false, "least_direct_gap_eV": 3.37, "density_g_per_cm3": 1.46, "volume_Å3_per_atom": 9.59, "magnetic_order": "none", "covalent_groups_of_non_metals_per_formula_unit": {"C12H12O3S": 1}, "dimensions_of_bonding": 0, "is_polar": false, "nearest_neighbours_Å": {"H–O": 1.01, "C–H": 1.08, "C–O": 1.23, "C–C": 1.37, "C–S": 1.74}, "neighbours": {"C1": "2 H at 1.09 and 1.10 Å (107° apart) and 2 C at 1.50 and 1.51 Å (C–C–C 114°)", "C2, C5 and C8": "1 H at 1.08 to 1.09 Å and 2 C at 1.38 to 1.40 Å (C–C–C 116 to 122°)", "C3 and C4": "3 C at 1.39 to 1.51 Å", "C6": "2 C at 1.37 and 1.44 Å (107° apart) and 1 S at 1.74 Å", "C7 and C9": "1 O at 1.37 Å and 2 C at 1.37 to 1.47 Å", "C10": "2 O at 1.23 and 1.31 Å (123° apart) and 1 C at 1.50 Å", "C11": "3 H at 1.09 Å and 1 C at 1.47 Å", "C12": "3 H at 1.09 Å and 1 S at 1.82 Å", "H1, H2, H3, H4, H5, H6, H7, H8, H9, H10 and H11": "1 C at 1.08 to 1.10 Å", "H12": "1 O at 1.01 Å, facing 1 O at 1.58 Å (O–H···O 178°)", "O1": "2 C at 1.37 Å (107° apart)", "O2": "1 C at 1.23 Å", "O3": "1 H at 1.01 Å and 1 C at 1.31 Å", "S": "2 C at 1.74 and 1.82 Å (102° apart)"}, "lowest_mixture_of_other_formulas": [{"formula": "C", "share_of_atoms": 0.375}, {"formula": "H2O", "space_group": "R-3", "share_of_atoms": 0.321, "formation_energy_eV_per_atom": -1.067, "structure_is_from": "the Materials Project"}, {"formula": "CH4", "space_group": "I-43m", "share_of_atoms": 0.268, "formation_energy_eV_per_atom": -0.258, "structure_is_from": "the Materials Project"}, {"formula": "S", "share_of_atoms": 0.036}], "energy_above_that_mixture_meV_per_atom": 165}, "structure": {"cell": {"a": 6.915, "b": 8.131, "c": 9.734, "alpha": 80.63, "beta": 85.13, "gamma": 85.72}, "sites": [["C", "2i", 0.1234, 0.2905, 0.4299], ["C", "2i", 0.1655, 0.2475, 0.1802], ["C", "2i", 0.1672, 0.1782, 0.321], ["C", "2i", 0.2052, 0.1423, 0.0803], ["C", "2i", 0.206, 0.0061, 0.3608], ["C", "2i", 0.2179, 0.163, 0.9301], ["C", "2i", 0.2447, 0.9712, 0.1244], ["C", "2i", 0.2439, 0.8987, 0.2626], ["C", "2i", 0.2654, 0.0082, 0.895], ["C", "2i", 0.2937, 0.3818, 0.4566], ["C", "2i", 0.3029, 0.9485, 0.7601], ["C", "2i", 0.3503, 0.4782, 0.842], ["H", "2i", 0.0066, 0.3842, 0.4021], ["H", "2i", 0.0768, 0.2179, 0.5307], ["H", "2i", 0.1293, 0.3801, 0.1497], ["H", "2i", 0.1816, 0.8797, 0.7387], ["H", "2i", 0.207, 0.9556, 0.471], ["H", "2i", 0.2698, 0.7654, 0.2934], ["H", "2i", 0.3234, 0.0543, 0.677], ["H", "2i", 0.3409, 0.5868, 0.7604], ["H", "2i", 0.3226, 0.5197, 0.9432], ["H", "2i", 0.4344, 0.8654, 0.7605], ["H", "2i", 0.4944, 0.4148, 0.8336], ["H", "2i", 0.4435, 0.6396, 0.4987], ["O", "2i", 0.28, 0.8894, 0.012], ["O", "2i", 0.2807, 0.5331, 0.4601], ["O", "2i", 0.4548, 0.2885, 0.4774], ["S", "2i", 0.1662, 0.3428, 0.8119]], "relaxed_in": "r²SCAN+rVV10", "before_relaxation": {"source": "a measured one from the Crystallography Open Database", "space_group": "P-1", "cell": {"a": 7.175, "b": 8.146, "c": 9.853, "alpha": 82, "beta": 85.12, "gamma": 85.8}, "sites": [["C", "2i", 0.1274, 0.2934, 0.432], ["C", "2i", 0.1643, 0.2465, 0.1841], ["C", "2i", 0.1678, 0.18, 0.3221], ["C", "2i", 0.203, 0.1407, 0.0839], ["C", "2i", 0.2073, 0.0086, 0.3587], ["C", "2i", 0.2144, 0.1598, 0.9353], ["C", "2i", 0.2432, 0.9716, 0.1249], ["C", "2i", 0.2443, 0.9011, 0.2606], ["C", "2i", 0.2618, 0.0073, 0.898], ["C", "2i", 0.2934, 0.3836, 0.4587], ["C", "2i", 0.2983, 0.9463, 0.7631], ["C", "2i", 0.3485, 0.4673, 0.85], ["H", "2i", 0.0272, 0.3747, 0.4048], ["H", "2i", 0.0834, 0.2279, 0.517], ["H", "2i", 0.1366, 0.3595, 0.1591], ["H", "2i", 0.1957, 0.884, 0.7469], ["H", "2i", 0.2086, 0.966, 0.4513], ["H", "2i", 0.2686, 0.7876, 0.285], ["H", "2i", 0.311, 0.039, 0.6921], ["H", "2i", 0.3366, 0.5721, 0.7923], ["H", "2i", 0.339, 0.4856, 0.9446], ["H", "2i", 0.4118, 0.8762, 0.7629], ["H", "2i", 0.468, 0.4123, 0.8282], ["H", "2i", 0.4697, 0.6561, 0.505], ["O", "2i", 0.2786, 0.8885, 0.0123], ["O", "2i", 0.2838, 0.5326, 0.4652], ["O", "2i", 0.4477, 0.2886, 0.4758], ["S", "2i", 0.1636, 0.3393, 0.8217]]}}, "measured": ["Measured at 120 K: a = 7.175 Å, b = 8.146 Å, c = 9.853 Å, α = 82.00°, β = 85.12° and γ = 85.80° (Choi et al., Acta Crystallographica E, 2006; COD 2211201). The relaxed volume is 5.3% smaller. In the measured cell, the relaxed fractional coordinates put every atom but H within 0.12 Å of its measured place, and every H within 0.32 Å. A measured place of H is often rough, above all where it was found with X-rays, which hardly see H and put it too near the atom that it is bonded to."], "notes_on_the_results": {"notes": ["DFT reaches this structure both by itself and after a learned potential has taken the relaxation's first steps. No distortion of lower symmetry was looked for, except any that an order of spins or orbitals brings, so the crystal may be unstable against one.", "Its volume ends 5% smaller than in the measured structure from which it began. The calculation leaves out thermal and zero-point expansion.", "The strongest bonds, judged by their lengths, form separate C₁₂H₁₂O₃S groups, and the shortest contact between those is H–O at 1.58 Å. Between atoms other than H it is O–O at 2.59 Å.", "No moments survive from a start with parallel spins.", "The band gap is indirect, from the zone-boundary point k = (0, 0.5, 0.5) to the zone-boundary point k = (0, 0.5, 0). The least direct gap lies at the zone-boundary point k = (0, 0.5, 0). Here k is in the reciprocal axes of the conventional cell."]}, "run_times": {"relaxation_and_ground_state": ["The learned potential PET-MAD, first guess at the structure, which DFT may not use (56 atoms): 35 s on 4 vCPUs (Intel Xeon).", "r²SCAN+rVV10 single point, 2 runs (56 atoms, 18 k-points, spin-polarised): 13 to 14 s each on 16 vCPUs (AMD EPYC).", "r²SCAN+rVV10 relaxation, 3 runs (56 atoms): from 21 s (12 k-points, 16 steps) to 29 s (90 k-points, 2 steps) on 16 vCPUs, summing to 77 s.", "r²SCAN+rVV10 single point with band energies, 3 runs (56 atoms, 18 k-points): from 11 s (bands at 30 k-points) to 31 s (bands at 60 k-points) on 16 vCPUs, summing to 59 s.", "Together these used 46 vCPU-minutes."]}}